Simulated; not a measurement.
{"formula": "Cs2CN2", "space_group": "Immm", "property": "Bader charges", "method": {"name": "r²SCAN+rVV10, with Bader's analysis of the density", "program": "our DFT code", "known_error": "In our tests on over 100 crystals, our DFT code's and VASP's mean charges of an element differed by 0.01 e in the median, and by about 0.3 e at most, in perchlorates, where our DFT code's match a calculation with all the electrons."}, "notes": ["A Bader charge is not an oxidation state: in a salt it's usually smaller, and in an alloy it also counts how the atoms share the space.", "Our own script averages the atoms' charges, and gives any maximum of the density on a bond between two like atoms of a non-metal or metalloid to those atoms.", "The remaining notes are on the crystal's structure and ground state.", "The gap in r²SCAN+rVV10 is typically 20 to 30% too narrow, by our tests."], "values": {"mean_charges_e": {"Cs": 0.83, "C": 1.54, "N": -1.6}, "mean_basin_volumes_Å3": {"Cs": 37.8, "C": 6.2, "N": 22.6}}, "structure": {"cell": {"a": 4.789, "b": 7.072, "c": 8.084}, "sites": [["Cs", "4i", 0, 0, 0.2498], ["C", "2b", 0, 0.5, 0.5], ["N", "4h", 0, 0.3255, 0.5]], "relaxed_in": "r²SCAN+rVV10", "starting_structure": "a calculated one from the Alexandria database"}, "ground_state": {"method": "r²SCAN+rVV10", "program": "our DFT code", "energy_above_hull_meV_per_atom": 15, "magnetic_order": "none"}, "notes_on_the_results": {"notes": ["The basins leave out 7% of the cell, where the density is under 0.001 electrons per bohr³.", "The remaining notes are on the crystal's structure and ground state.", "The crystal lies 15 meV per atom above another structure of this formula, one built by analogy with a form of Rb₂CN₂, in space group C2/m."]}, "run_times": {"this_property": ["Our DFT code, r²SCAN+rVV10 single point with Bader charges (5 atoms, 288 k-points): 10 s on 4 vCPUs (Intel Xeon)."]}}